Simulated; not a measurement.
{"defect": "H in place of O", "place": "2.6 Å from the electrode's outer plane at interface 1", "stack": "amorphous HfO₂ between TiN(001) electrodes with 5.2 more O per nm²", "series": ["H in place of O, in a stack of amorphous HfO₂ between TiN(001) electrodes with 5.2 more O per nm², by its depth", "Impurities in place of O at interface 1, in a stack of amorphous HfO₂ between TiN(001) electrodes with 5.2 more O per nm², by the element", "H in place of O at the interface, for amorphous HfO₂ between electrodes, by the electrode"], "model": "The clean cell has 301 atoms and an area of 116 Å², with sides of 10.8 and 10.8 Å. It repeats the electrode and the oxide with no vacuum, so it's a shorted capacitor with two interfaces, whose outer planes of metal are 20.0 Å apart. The electrode is 5 atomic planes of rock-salt TiN(001). It has r²SCAN's lattice. The oxide has 6 O atoms beyond its formula for each interface. So thin a glass lies partly in layers along the electrodes. In r²SCAN this glass's bands lie about 0.3 eV higher in its middle than near its faces, which a charged defect feels, and which the given edges average out. The learned potential PET-MAD melted the oxide and cooled it over 19 ps to its bulk's density, with springs that kept the electrode whole and the layers from mixing. r²SCAN took the lowest of 3 such stacks, tried 14 local disturbances on it (none of the last round lowered it by over 0.06 eV), and relaxed its atoms and period. It is one model, and a real interface has many structures. A barrier comes from a straight line through the oxide's inner potentials, extended towards the metal, though in a glass they can bend. ", "method": "Plane-wave PAW DFT, with waves that fade out about a cutoff of 510 eV and end at 561, a shifted 2×2×1 k-mesh and 0.2 eV of Gaussian smearing, extrapolated to none. The meta-GGA r²SCAN relaxed all the atoms. The screened hybrid HSE06, the meta-GGA LAK and the GGA PBEsol are single points on its structures. Each functional's last run had a search for lower electronic states, and a free spin unless a note says otherwise. A hybrid gives the oxide the widest gap of these, and is the least suited to the metal. The learned potential PET-MAD relaxed 13 starts at this site. r²SCAN relaxed 3 of the resulting forms. Before r²SCAN's lowest form was chosen, another learned potential relaxed 64 distortions of the best so far, and r²SCAN relaxed 2 of the new forms that it gave. The lattice is the clean stack's. Every formation energy includes r²SCAN's step to a 4×4×1 mesh, which is +0.18 eV. The oxide's band edges are its bulk's in the same functional, lined up by the potential at its inner atoms. A glass's lie in the tails of its bands. The cell is neutral, so any charge on the defect comes from the electrodes, whose Fermi level sets it. Every value is for this cell's 8.6 × 10¹³ defects per cm², with no correction to a lone defect. Inside the oxide that density favours smaller charges, lowers a positive defect's levels and raises a negative one's. No value has vibrations or temperature.", "known_errors": "Against 10 measured barriers for electrons, in stacks with stoichiometric interfaces, HSE06 was 1.34 eV off on average (42% of their size), mostly too low. That failed our check, as it did no better between like cases than predicting no change. Against 8 measured barriers for electrons, in stacks with oxidised interfaces, HSE06 was 0.80 eV off on average (25% of their size), mostly too low. That failed our check, as it did no better between like cases than predicting no change. A defect's shift of the barrier had the measured sign in 9 of 9 cases in HSE06, as a median over sites, though 7 of those medians were under 0.1 eV. No formation energy or size of a shift was checked. Where this model's barriers differ from a real gate's, a defect inside the oxide can take another charge there, and its energy differs by about its charge times that. In r²SCAN, doubling the cell's area (at one k-point) lowered the formation energies of charged defects inside the oxide by 0.07 to 0.21 eV in HfO₂ (four cases, averaging 3.5% of their mean size) and by 0.4 to 0.5 eV in SiO₂ (three, 23%). It moved two in amorphous Al₂O₃ by −0.1 and +0.7 eV, the second of which had rebuilt the small cell's glass, and two at an interface by up to 0.06 eV. A harder search, from other random starts, agreed within 0.02 eV in 22 of 23 sampled cases, and lowered one O vacancy in a glass by 1.4 eV (23%). Both used only PET-MAD. Further starts from another learned potential lowered 5 of 50 cases by over 0.1 eV, by a median of 0.4 eV (19%) and up to 4.8, and the method says whether this case had those. No search annealed, so a lower form can still be missed, above all in a glass.", "notes": ["The barrier's shift is this form's, and not the defect's in general. In r²SCAN another form, in which no atom has left its site, is 0.59 eV higher, and at this cell's density shifts it by −0.14 eV instead of −0.33.", "The defect's forces on r²SCAN's structure reach 0.7 eV/Å in PBEsol, so a relaxation of its own would lower that energy."], "conventions": "A formation energy exchanges atoms with H₂ molecules and O₂ molecules. Edges and peaks count from the Fermi level, and the near atoms' places from the defect, with z rising through the oxide from interface 1 to 2. The barrier runs from the Fermi level to the oxide's conduction edge. The bands' shift fades towards a far electrode because the two are shorted. The barrier's shift follows that of the bands back to the nearer interface, and a positive one raises the electrode's effective work function. A peak is one in the density of Kohn–Sham states on the oxide's atoms near the defect, between −5 and +2.8 eV, and isn't a charge transition level. An orbital of both spins that lay wholly on those atoms would count as two states.", "the_site_in_the_clean_stack_in_r²SCAN": [{"atom": "O287", "bonds_angstrom": ["Ti 1.73", "Hf 2.22"], "bader_charge": -1.1}], "agreement_of_the_functionals": {"formation_energy": "the same sign in all, with a spread of 1.25 eV, or 39% of its mean size", "shift_of_the_barrier": "the same sign in all, with a spread of 0.11 eV, or 33% of its mean size"}, "relaxed_structure": {"r²SCAN": {"bonds_angstrom": {"H302": {"O188": 0.97}}, "largest_move_of_a_host_atom_angstrom": {"within 5 Å": 0.65, "beyond": 0.15}, "near_atoms_angstrom": {"H302": [0.0, 0.0, 0.0], "O188": [-0.76, 0.37, -0.48], "O252": [0.99, 0.87, 1.33], "O132": [2.31, -1.06, -0.62], "Hf176": [2.22, -0.64, 1.33], "Hf262": [-0.58, 2.62, 0.08], "Ti125": [-0.38, 0.36, -2.65], "O216": [1.06, -2.31, 1.19], "O145": [-1.33, -0.7], "Hf199": [-2.66, 0.37, 0.91], "O293": [-1.43, 1.84, 1.85], "N121": [0.04, -1.7, -2.63], "N113": [1.72, 0.82, -2.68], "O265": [-2.58, 1.99, -0.57], "O282": [1.33, 2.97, -0.6], "Hf157": [0.01, 0.87, 3.22], "Ti124": [-1.25, -2.37]}}}, "other_minima_without_the_electronic_search": {"r²SCAN": [{"eV_higher": 0.59, "bonded_to": "one Ti"}, {"eV_higher": 0.8, "bonded_to": "one N"}, {"eV_higher": 1.06, "bonded_to": "one O"}]}, "electrons": {"HSE06": {"those_edges_as_the_layer_of_defects_shifts_them_eV": {"valence": -3.06, "conduction": 2.49}, "peaks_that_it_adds_in_that_gap": "none found", "bader_electrons_gained_by_the_electrode": 1.19, "bader_charges": {"H302": 0.61, "O188": -1.34}, "their_changes_from_the_clean_stack": {"O188": -0.12}, "spin_on_the_near_atoms_muB": 0.0, "shift_of_the_oxide's_bands_eV_by_distance_from_that_interface": {"5 Å": -0.29, "8 Å": -0.27, "10 Å": -0.22, "13 Å": -0.18, "16 Å": -0.11}}, "LAK": {"those_edges_as_the_layer_of_defects_shifts_them_eV": {"valence": -2.4, "conduction": 2.19}, "peaks_that_it_adds_in_that_gap": "none found", "bader_electrons_gained_by_the_electrode": 1.17, "bader_charges": {"H302": 0.6, "O188": -1.34}, "their_changes_from_the_clean_stack": {"O188": -0.11}, "spin_on_the_near_atoms_muB": 0.0, "shift_of_the_oxide's_bands_eV_by_distance_from_that_interface": {"5 Å": -0.25, "8 Å": -0.23, "10 Å": -0.19, "13 Å": -0.15, "16 Å": -0.09}}, "r²SCAN": {"those_edges_as_the_layer_of_defects_shifts_them_eV": {"valence": -2.31}, "peaks_that_it_adds_in_that_gap": "none found", "bader_electrons_gained_by_the_electrode": 1.14, "bader_charges": {"H302": 0.6, "O188": -1.32}, "their_changes_from_the_clean_stack": {"O188": -0.13}, "spin_on_the_near_atoms_muB": 0.0, "shift_of_the_oxide's_bands_eV_by_distance_from_that_interface": {"5 Å": -0.24, "8 Å": -0.22, "10 Å": -0.18, "13 Å": -0.15, "16 Å": -0.09}}, "PBEsol": {"those_edges_as_the_layer_of_defects_shifts_them_eV": {"valence": -2.02, "conduction": 1.87}, "peaks_that_it_adds_in_that_gap": "none found", "bader_electrons_gained_by_the_electrode": 1.07, "bader_charges": {"H302": 0.59, "O188": -1.29}, "their_changes_from_the_clean_stack": {"O188": -0.15}, "spin_on_the_near_atoms_muB": 0.0, "shift_of_the_oxide's_bands_eV_by_distance_from_that_interface": {"5 Å": -0.21, "8 Å": -0.19, "10 Å": -0.16, "13 Å": -0.13, "16 Å": -0.08}}}, "run_times": ["search of the defect's forms with the learned potential PET-MAD (301 atoms): 234 s on 16 vCPUs (AMD EPYC).", "relaxation with r²SCAN, 6 runs (301 atoms): 154 to 1,094 s each on 16 vCPUs (AMD EPYC, Intel Xeon).", "single point with r²SCAN, 4 runs (301 atoms): 286 to 1,781 s each on 32 vCPUs (AMD EPYC, Intel Xeon).", "relaxations with a learned potential, and not DFT (301 atoms): 13 s on one shared H100.", "single point with HSE06, 2 runs (301 atoms): 254 to 264 s each on one H200.", "single point with LAK, 2 runs (301 atoms): 704 to 2,237 s each on 32 vCPUs (AMD EPYC, Intel Xeon).", "single point with PBEsol, 2 runs (301 atoms): 631 to 1,244 s each on 32 vCPUs (AMD EPYC, Intel Xeon)."]}